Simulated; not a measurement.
{"formula": "Y2IrIn", "space_group": "P4/mmm", "property": "Mössbauer parameters", "of": {"nucleus": "193Ir"}, "method": {"name": "r²SCAN", "program": "dft", "known_error": "These runs use's own PAW data, which differ from the ground state's."}, "notes": ["Spin–orbit coupling is left out, which can move the gradients at and beside Ir and In. In our tests it moved some heavy elements' by next to nothing, and Bi's in Bi₂Se₃ by over half."], "values": {"sites": {"Ir": {"isomer_shift_mm_per_s": 1.66, "quadrupole_splitting_mm_per_s": 1.25, "Vzz_1e21_V_per_m2": 8.11, "asymmetry": 0, "Vzz_axis": "along c"}}}, "structure": {"cell": {"a": 3.427, "c": 7.992}, "sites": [["Y", "2g", 0, 0, 0.211], ["Ir", "1c", 0.5, 0.5, 0], ["In", "1d", 0.5, 0.5, 0.5]], "relaxed_in": "r²SCAN", "starting_structure": "a calculated one from the Alexandria database"}, "ground_state": {"method": "r²SCAN", "program": "dft", "energy_above_hull_meV_per_atom": 43, "magnetic_order": "none"}, "notes_on_the_results": {"notes": ["The parameters are for atoms at rest. Velocities are for the γ ray of 73 keV. The splitting has the sign of eQVzz, for the ground level's tabulated quadrupole moment Q of +751 mb (Stone, IAEA, INDC(NDS)-0833, 2021).", "By Löwdin's projections in the DFT code, Ir's d orbitals hold 8.12 electrons, and dxy + dx²−y² − (dxz + dyz)/2 − dz² is −0.04, with z along the axis of Vzz. These counts move charge from anions to cations, so they compare only between sites with like neighbours, and to about 0.03 electron. A positive imbalance makes Vzz more positive, but uneven p orbitals, which aren't counted, often outweigh it.", "The isomer shift is against Ir metal, from the density at the nucleus by a straight line that is fitted to the measured shifts of 7 sites. So few sites make the known error itself unsure, and five of them are complex ions, which we calculated in salts of our own choice."]}, "run_times": {"this_property": ["r²SCAN single point with electric field gradients (4 atoms, 10,580 k-points): 1.9 min on 4 vCPUs (Intel Xeon).", "r²SCAN single point with electric field gradients on a coarser k-mesh as a check (4 atoms, 4,046 k-points): 37 s on 4 vCPUs (Intel Xeon).", "r²SCAN single point (4 atoms, 2,250 k-points): 11 s on 4 vCPUs (AMD EPYC).", "Together these used 11 vCPU-minutes."]}}